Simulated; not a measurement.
{"formula": "TiSnO3", "space_group": "P2_1/m", "property": "point defect", "of": {"defect": "Sn on Ti's site"}, "method": {"name": "DD-RSH-CAM supercell at one k-point, with the atoms held where r²SCAN+rVV10 left them after a search in PBEsol, and corrected for its size", "program": "VASP 6.6.1, with our DFT code for the band gap and the permittivities, and pydefect 0.10.1 for the correction"}, "notes": ["Charges from +2 to −2 were calculated, in a supercell of 60 atoms whose images lie 9.6 Å apart. There, at one mean-value k-point, away from Γ, VASP relaxed 18 defect structures with PBEsol, and then, with r²SCAN+rVV10, the best at each charge that the defect held. A relaxation stops, often at its first step in the second functional, once it is predicted to gain under 4 meV more in the first or 8 meV in the second, and that gain is counted. One that runs out of steps may have up to 50 meV left. The size correction (after Kumagai and Oba) uses a static permittivity of 11 to 38 by axis.", "An electron that might trap itself beside it wasn't sought. This Sn has no valence electron left to give once the defect's charge is 0, so at +2 the further holes are on the host's atoms. Only the nearest neighbours are listed, so longer bonds may be left out.", "The remaining notes are on the crystal's structure and ground state.", "The gap in r²SCAN+rVV10 is typically 20 to 30% too narrow, by our tests."], "caution": "Some of these results are doubtful; see the notes after them.", "values": {"host_band_gap_eV": 3.71, "stable_charges": null, "transition_levels": [{"charges": "+2/0", "above_valence_band_eV": null, "below_conduction_band_eV": null}, {"charges": "0/-2", "above_valence_band_eV": null, "below_conduction_band_eV": null}]}, "structure": {"cell": {"a": 6.151, "b": 3.658, "c": 6.702, "beta": 111.4}, "sites": [["Ti", "2e", 0.0178, 0.25, 0.1936], ["Sn", "2e", 0.4196, 0.25, 0.7225], ["O", "2e", 0.0532, 0.25, 0.902], ["O", "2e", 0.3091, 0.25, 0.3865], ["O", "2e", 0.8059, 0.25, 0.3269]], "relaxed_in": "r²SCAN+rVV10", "starting_structure": "a calculated one from the Alexandria database"}, "ground_state": {"method": "r²SCAN+rVV10", "program": "our DFT code", "energy_above_hull_meV_per_atom": 68, "magnetic_order": "none"}, "notes_on_the_results": {"notes": ["VASP then ran DD-RSH-CAM on six of the defect's structures and on the perfect cell, with the atoms held. Those are the states that were stable in r²SCAN or might become so, and the hybrid hasn't tested any other charge. The valence-band top is the perfect cell's highest level, moved by r²SCAN's step from its k-point to the true top, and the gap of 3.7 eV is DD-RSH-CAM's by our DFT code. These values leave out spin–orbit coupling, which hardly changes the ground state's gap. DD-RSH-CAM's share of exact exchange falls from 100% at short range to 18% at long range, which is the inverse of the crystal's electronic permittivity, and is half way between at 0.4 Å. Where a band edge is made of d levels whose shell isn't full, DD-RSH-CAM's gap can be far too wide: by 1 to 3 eV in the monoxides from MnO to NiO (Liu et al., 2020, J. Phys.: Condens. Matter 32, 015502). In our tests it is 0.7 eV too wide in TiO₂, whose shell is empty, and in LiCoO₂, whose cobalt has no moment, it is 6.5 eV where HSE06 gives 4.2.", "The study in r²SCAN has these doubts. At a charge of −2, but for the move of the conduction-band bottom to HSE06's, electrons are bound hardly more deeply than in the perfect crystal, if at all, and may lie on the host. So that charge isn't counted. A hole traps itself beside it by 0.42 eV, and in the perfect crystal by perhaps 0.30 eV, so the defect hardly binds it, and the energy and levels at a charge of +1 aren't counted. Whether a charge more positive than 0 is stable isn't known, since that turns on an energy that this method can't give. Whether a charge more negative than 0 is stable isn't known, since that turns on an energy that this method can't give. The hybrid ran only on its structures, so a level beside a charge of +1 and −2 isn't settled here either.", "As the Fermi level rises through the gap, the defect's charge seems to go from +2 to 0, then −2. (+2/0) isn't settled, and came out 0.69 eV above the valence-band top and 3.03 eV below the conduction-band bottom. It takes more than one electron at once (negative U), and there the charge +1 lies 0.15 eV higher. (0/−2) isn't settled, and came out 2.48 eV above the valence-band top and 1.24 eV below the conduction-band bottom. It takes more than one electron at once (negative U), and there the charge −1 lies 0.76 eV higher.", "Counting from the valence-band top, the study from r²SCAN+rVV10's energies, in HSE06's gap of 3.1 eV, has (+2/+1) at 0.28 eV; (+1/0) at 0.42 eV; (0/−2) at 1.96 eV. That puts (+2/+1) 2.80 eV, (+1/0) 2.67 eV and (0/−2) 1.12 eV below HSE06's conduction-band bottom. That study's energy at a charge of +1 isn't plain r²SCAN's, whose self-interaction tends to spread a carrier. The trapped hole's energy is taken from its orbital, as calculated in the same structure without that carrier. Not all of that study's levels are settled.", "At a charge of 0, it has 5 O at 1.96 to 2.11 Å, where Ti had 5 O at 1.79 to 2.04 Å. At a charge of −2, it has 4 O at 2.11 to 2.26 Å, where Ti had 5 O at 1.79 to 2.04 Å (of which 1 O is now 2.66 Å away), and lies 0.5 Å off the site, and one O atom has moved 1.3 Å off its site. At a charge of +2, it has 5 O at 1.97 to 2.10 Å, where Ti had 5 O at 1.79 to 2.04 Å.", "At a charge of −2, DD-RSH-CAM leaves a force of 1.1 eV/Å, net of any in the perfect cell, on an atom, so that state might gain up to some tenths of an eV by relaxing. With self-interaction taken out, the study in r²SCAN traps a hole 0.42 eV from the valence-band top, at a charge of +1. Methods can differ by half an eV or more on such a carrier, even on one structure.", "The remaining notes are on the crystal's structure and ground state.", "Another structure of this formula, one from the Materials Project in space group R-3, lies 41 meV per atom below the crystal."], "on_the_method": {"known_error": "This sort of defect wasn't checked systematically, but donors' levels deeper than 0.1 eV were 0.4 eV from measured ones on average, and anion vacancies' 0.2 eV."}}, "run_times": {"this_property": ["Our DFT code, r²SCAN DFPT permittivity and Born charges with their ground state (10 atoms, 96 k-points, further k-points of its own for the field's response): 15 s on 16 vCPUs (AMD EPYC).", "Our DFT code, RPA@r²SCAN dielectric matrix at one q-point with its ground state (10 atoms, 9 k-points, 1,260 empty bands, 150 eV screening cutoff): 14 s on 16 vCPUs (AMD EPYC).", "Our DFT code, DD-RSH-CAM single point (10 atoms, 80 k-points): 41 s on 16 vCPUs (Intel Xeon).", "Our DFT code, DD-RSH-CAM's screened stand-in single point with band energies (10 atoms, 80 k-points, bands at 5 k-points): 87 s on 16 vCPUs (Intel Xeon).", "Our DFT code, r²SCAN single point, 2 runs (10 atoms): 5 s (80 k-points) and 7 s (270 k-points) on 4 vCPUs (AMD EPYC).", "Our DFT code, r²SCAN single point with band energies, 2 runs (10 atoms, 80 k-points): 5 s (bands at 19 k-points) and 9 s (bands at 138 k-points) on 4 vCPUs (AMD EPYC).", "Our DFT code, HSE06 single point with band energies (10 atoms, 80 k-points, bands at 5 k-points): 61 s on 16 vCPUs (AMD EPYC).", "Our DFT code, r²SCAN single point with band energies (10 atoms, 128 k-points, bands at 4 k-points): 8 s on 4 vCPUs (AMD EPYC).", "Our DFT code, r²SCAN DFPT Γ-point phonons, permittivity and Born charges with their ground state (10 atoms, 96 k-points, further k-points of its own for the field's response): 33 s on 16 vCPUs (Intel Xeon).", "pydefect, finite-size charge corrections, 29 runs: 2 to 4 s each on 4 vCPUs, summing to 67 s.", "Its runs, timed or not, include those on the perfect crystal, and the semilocal search for the defect's structures."]}}